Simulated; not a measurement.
{"formula": "Sr2PdF6", "space_group": "Cmce", "property": "Seebeck coefficient against doping and temperature", "of": {"carriers": "holes"}, "method": {"name": "Boltzmann equation at a constant relaxation time, on HSE06's bands with spin–orbit coupling, as our own script fitted them to its levels and r²SCAN's", "program": "The DFT code and BoltzTraP2 26.3.1", "known_error": "In our only tests with gaps over 1 eV in r²SCAN, on three oxides and TiCoSb, whose gaps reach 2.2 eV, it fell short of all 14 measured coefficients, typically by a third. Our checks add no k-points between the lines that a note describes, so a value can occasionally be off by several times what they show, above all where many bands cross near an edge, as in a supercell."}, "notes": ["Each mass is that of one parabolic band with as many holes and the same conductivity or Seebeck coefficient.", "While one sign of carrier conducts, the coefficient depends on how the relaxation time changes with energy, and not on its length. The second set of values has scattering in proportion to the density of states, which in doped crystals missed measurements by more, nearly always falling short, and sometimes had the wrong sign.", "Doping only moves the Fermi level in the static crystal's bands, which is crude at 10²¹ per cm³. Phonon drag and polarons are left out, and whether the crystal can be so doped or so heated isn't calculated.", "The remaining notes are on the crystal's structure and ground state.", "In our tests on compounds of Rh, Ir, Pd, Pt or Au with oxygen or a halogen, the gap in r²SCAN was typically 30 to 50% narrower than HSE06's, which may itself be too wide."], "caution": "Some of these results are doubtful; see the notes after them.", "values": {"net_doping_per_cm3": [1e+18, 1e+19, 1e+20, 1e+21], "seebeck_coefficient_microvolt_per_K": {"300 K": [792, 594, 396, 196], "600 K": [813, 614, 415, 212], "900 K": [818, 620, 421, 217]}, "seebeck_coefficient_with_scattering_by_density_of_states_microvolt_per_K": {"300 K": [753, 554, 356, 156], "600 K": [792, 594, 395, 192], "900 K": [805, 606, 408, 204]}, "seebeck_coefficient_by_axis_microvolt_per_K": {"a": {"300 K": [873, 675, 476, 273], "600 K": [850, 651, 452, 248], "900 K": [841, 643, 444, 240]}, "b": {"300 K": [790, 592, 393, 193], "600 K": [812, 613, 414, 211], "900 K": [817, 619, 420, 216]}, "c": {"300 K": [792, 594, 395, 195], "600 K": [812, 613, 414, 211], "900 K": [818, 619, 420, 216]}}, "conductivity_over_relaxation_time_1e18_per_ohm_m_s": {"300 K": [0.00064, 0.0064, 0.063, 0.57], "600 K": [0.00031, 0.0031, 0.031, 0.28], "900 K": [0.0002, 0.002, 0.02, 0.18]}, "conductivity_over_relaxation_time_by_axis_1e18_per_ohm_m_s": {"a": {"300 K": [3.1e-05, 0.00031, 0.0031, 0.032], "600 K": [2.4e-05, 0.00024, 0.0024, 0.023], "900 K": [1.8e-05, 0.00018, 0.0018, 0.017]}, "b": {"300 K": [0.00096, 0.0096, 0.095, 0.85], "600 K": [0.00046, 0.0046, 0.045, 0.42], "900 K": [0.0003, 0.0029, 0.029, 0.27]}, "c": {"300 K": [0.00093, 0.0093, 0.092, 0.83], "600 K": [0.00045, 0.0045, 0.044, 0.41], "900 K": [0.00029, 0.0029, 0.029, 0.27]}}, "fermi_level_below_the_valence_band_top_eV": {"300 K": [-0.2, -0.14, -0.08, -0.02], "600 K": [-0.44, -0.33, -0.21, -0.08], "900 K": [-0.69, -0.51, -0.33, -0.15]}, "conductivity_mass_in_electron_masses": {"300 K": [44, 44, 44, 50], "600 K": [91, 91, 92, 100], "900 K": [140, 140, 140, 150]}, "seebeck_mass_in_electron_masses": {"300 K": [10, 10, 10, 9.2], "600 K": [5.9, 5.9, 5.9, 5.3], "900 K": [4.1, 4.1, 4.1, 3.7]}, "highest_power_factor_over_relaxation_time_1e10_W_per_m_K2_s": {"300 K": 2.2, "600 K": 1.3, "900 K": 0.87}, "doping_at_that_power_factor_per_cm3": {"300 K": 1e+21, "600 K": 1e+21, "900 K": 1e+21}, "seebeck_coefficient_at_that_power_factor_microvolt_per_K": {"300 K": 199, "600 K": 212, "900 K": 217}, "gap_of_these_bands_eV": 3.91}, "structure": {"cell": {"a": 16.567, "b": 5.811, "c": 5.806}, "sites": [["Sr", "8d", 0.3362, 0, 0], ["Pd", "4a", 0, 0, 0], ["F", "8e", 0.25, 0.2417, 0.25], ["F", "16g", 0.0861, 0.1673, 0.8322]], "relaxed_in": "r²SCAN", "starting_structure": "a guess, made by putting other elements into another crystal's structure, and relaxing or resizing it with learned potentials"}, "ground_state": {"method": "r²SCAN", "program": "dft", "energy_above_hull_meV_per_atom": 1, "magnetic_order": "none"}, "notes_on_the_results": {"notes": ["The holes are so heavy that they may hop rather than move in bands, which the calculation assumes.", "The bands are r²SCAN's, corrected by a fit to HSE06's own levels at 36 k-points. Near the edges the fit misses a point that is left out of it by about 2 meV, on average.", "The bands have a gap of 3.91 eV, against a gap of 1.97 eV in r²SCAN with spin–orbit coupling.", "Within 0.3 eV of their top, the valence bands have maxima at Γ (one valley), at the zone-boundary point k = (0.5, 0.5, 0.5) (one valley, 0.04 eV lower) and at Γ (one valley, 0.05 eV lower). Here k is in the reciprocal axes of the conventional cell. Valleys with a barrier of under 15 meV between them count as one. Where two bands cross, the interpolation can make the crossing look like a valley.", "The sums count the calculated bands' states within 1.2 eV of the band edges, with BoltzTraP2's limit on the Fermi function's argument (fd._FD_XMAX) set to 60. For the second set, our script finds the mean squared velocity at each energy in bins of 0.005 meV, on up to eight randomly shifted k-meshes.", "BoltzTraP2 interpolated the bands from 123 k-points that symmetry leaves distinct, and misses further points near the edges by about 1 meV. The crystal's lattice planes lie up to 8.3 Å apart, so each k-point near a band edge was put on a line of 16 across the zone, at right angles to those planes. As a check, the sums were repeated with lines of half as many, and with a Fourier series that is smoother from one line to the next, each time with other random shifts. That changes the given tables of Seebeck coefficients and conductivities by 2% or less, with a coefficient's size taken as at least 86 μV/K and at most 500.", "The values without an axis are for grains of all orientations side by side. It can conduct under 5% as well along a as it does at best, so the coefficient there is of little use.", "The highest power factor is sought among the dopings of 10¹⁷ to 10²¹ per cm³ that give the coefficient the carriers' own sign, and leave the Fermi level within 0.5 eV of the gap. At 600 and 900 K it is still rising at one of those limits."]}, "run_times": {"this_property": ["r²SCAN+SOC single point with band energies, 3 runs (18 atoms, 36 k-points): from 19 s (bands at 40 k-points) to 35 s (bands at 36 k-points) on 16 vCPUs, summing to 73 s.", "Gaussian-process model of a hybrid's correction to the bands, 3 runs: 1 s each on 4 vCPUs (AMD EPYC), summing to 3 s.", "HSE06+SOC single point with band energies, 3 runs (18 atoms, 15 k-points, light settings): from 2.7 min (bands at 9 k-points) to 3.2 min (bands at 12 k-points) on 16 vCPUs (Intel Xeon), summing to 8.9 min.", "r²SCAN+SOC single point with band energies (18 atoms, 36 k-points, bands at 93 k-points): 66 s on 16 vCPUs (Intel Xeon).", "BoltzTraP2, band interpolation and Boltzmann transport, 3 runs (18 atoms, 10 bands): from 13 s (69 irreducible k-points) to 14 s (123 irreducible k-points) on 4 vCPUs (AMD EPYC), summing to 40 s.", "BoltzTraP2, band interpolation and search for valleys (18 atoms, 10 bands, 36 irreducible k-points): 2 s on 4 vCPUs (AMD EPYC).", "Together these used 3.0 vCPU-hours."]}}